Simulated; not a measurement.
{"formula": "NiRhPt", "space_group": "I4mm", "property": "relaxed structure and formation energy", "method": {"name": "r²SCAN", "program": "dft", "known_error": "On magnetic metals in our tests, it missed measured formation enthalpies by 0.08 eV per atom and volumes by 2% on average. Its competing phases and elements may have used any of our builds. Put on one zero, their energies agreed within 0.13 meV per atom in nine of ten, but about one magnetic run in fifty ended in another state."}, "notes": ["A learned potential took the relaxation's first steps, and DFT finished it. No distortion of lower symmetry was looked for, except any that an order of spins or orbitals brings, so the crystal may be unstable against one.", "The values with spin–orbit coupling rest on a further run, with no atom moved and the spins started along c. All the others leave it out.", "The hull is built from a list of measured and predicted phases of these elements, in the same method. Most of those were relaxed by a learned potential and then loosely by DFT, which in a few left the potential's cell as it was.", "In our tests the cohesive energies of 22 transition metals missed by 0.4 eV per atom on average, and a compound carries its elements' errors in proportion.", "The states at the Fermi level are averaged over about 0.1 eV.", "The formation energy is relative to ferromagnetic fcc Ni, fcc Rh and fcc Pt.", "Our list of phases has no other structure of this formula, so none was compared.", "The magnetic orders were compared without spin–orbit coupling, which is strong on Rh, and can change which is lowest.", "r²SCAN can give a metal moments that are too large, or that the real one lacks, and can choose the wrong order."], "structure": {"cell": {"a": 2.691, "c": 11.129}, "sites": [["Ni", "2a", 0, 0, 0], ["Rh", "2a", 0, 0, 0.3458], ["Pt", "2a", 0, 0, 0.6642]], "relaxed_in": "r²SCAN", "before_relaxation": {"source": "a calculated one from the Alexandria database", "space_group": "I4mm", "cell": {"a": 2.718, "c": 11.17}, "sites": [["Ni", "2a", 0, 0, 0], ["Rh", "2a", 0, 0, 0.3448], ["Pt", "2a", 0, 0, 0.6642]]}}, "values": {"formation_energy_eV_per_atom": -0.05, "energy_above_hull_meV_per_atom": 38, "cohesive_energy_eV_per_atom": 5.31, "band_gap_eV": 0.0, "states_at_fermi_level_per_eV_per_atom": 0.96, "unenhanced_sommerfeld_coefficient_mJ_per_K2_per_mol_of_atoms": 2.26, "density_g_per_cm3": 14.7, "volume_Å3_per_atom": 13.43, "magnetic_order": "ferromagnetic", "kind_of_order_is_decided_in_this_method": true, "net_moment_μB_per_formula_unit": 2.27, "formation_energy_with_spin_orbit_eV_per_atom": -0.045, "band_gap_with_spin_orbit_eV": 0.0, "states_at_fermi_level_with_spin_orbit_per_eV_per_atom": 1.07, "dimensions_of_bonding": 3, "is_polar": true, "nearest_neighbours_Å": {"Ni–Rh": 2.56, "Ni–Pt": 2.64}, "neighbours": {"Ni": "4 Rh at 2.56 Å, 4 Pt at 2.64 Å and 4 Ni at 2.69 Å [cuboctahedron]", "Rh": "4 Ni at 2.56 Å, 4 Rh at 2.69 Å and 4 Pt at 2.78 Å [cuboctahedron]", "Pt": "4 Ni at 2.64 Å, 4 Pt at 2.69 Å and 4 Rh at 2.78 Å [cuboctahedron]"}, "lowest_mixture_of_other_formulas": [{"formula": "NiPt", "space_group": "P4/mmm", "share_of_atoms": 0.667, "formation_energy_eV_per_atom": -0.132, "structure_is_from": "the Materials Project"}, {"formula": "Rh", "share_of_atoms": 0.333}], "energy_above_that_mixture_meV_per_atom": 38}, "run_times": {"relaxation_and_ground_state": ["The learned potential PET-OMat, first guess at the structure, which DFT may not use (3 atoms): 7 s on 4 vCPUs (Intel Xeon).", "r²SCAN single point, 12 runs: from 9 s (3 atoms, 243 k-points, spin-polarised) to 50 s (6 atoms, 400 k-points, spin-polarised, light settings) on 4 vCPUs (Intel Xeon), summing to 4.3 min.", "r²SCAN single point, 4 runs (spin-polarised): from 10 s (12 atoms, 288 k-points, light settings) to 31 s (6 atoms, 2,700 k-points) on 16 vCPUs, summing to 73 s.", "r²SCAN relaxation (3 atoms, 1,125 k-points, spin-polarised, 6 steps): 32 s on 4 vCPUs (Intel Xeon).", "r²SCAN relaxation, 4 runs (spin-polarised): from 12 s (3 atoms, 5,400 k-points, 4 steps) to 31 s (6 atoms, 525 k-points, 6 steps) on 16 vCPUs, summing to 74 s.", "r²SCAN single point with band energies (3 atoms, 5,400 k-points, bands at 460 k-points, spin-polarised): 12 s on 16 vCPUs (AMD EPYC).", "r²SCAN single point with density of states (3 atoms, 3,888 k-points, spin-polarised): 80 s on 4 vCPUs (Intel Xeon).", "r²SCAN+SOC single point with density of states (3 atoms, 3,888 k-points): 23 s on 16 vCPUs (AMD EPYC).", "Together these used 74 vCPU-minutes."]}}